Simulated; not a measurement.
{"formula": "LaInSn2Br8", "space_group": "P2/m", "property": "effective masses", "method": {"name": "r²SCAN+rVV10 without spin–orbit coupling or phonons, as the bare bands' conductivity masses, averaged over each edge's carriers at 300 K", "program": "The DFT code and BoltzTraP2 26.3.1", "known_error": "In our tests against HSE06 with spin–orbit coupling, r²SCAN's mean masses were 8% off for the electrons of 12 semiconductors and 13% off for the holes of nine, which were mostly too light."}, "notes": ["A carrier's mass is the harmonic mean over directions.", "The distance to the next band is the least at one k-point, among the states within 0.1 eV of the edge.", "Spin–orbit coupling on its heavy atoms can change the masses markedly.", "Coordinates of k are in the reciprocal axes of the conventional cell.", "The remaining notes are on the crystal's structure and ground state.", "The gap of a halide in r²SCAN+rVV10 is typically 25 to 35% too narrow, by our tests."], "structure": {"cell": {"a": 6.819, "b": 8.991, "c": 7.127, "beta": 90.87}, "sites": [["La", "1a", 0, 0, 0], ["In", "1b", 0, 0.5, 0], ["Sn", "2l", 0.5, 0.2569, 0.5], ["Br", "2m", 0.2376, 0, 0.6564], ["Br", "2n", 0.2622, 0.5, 0.6295], ["Br", "4o", 0.2616, 0.2327, 0.1498]], "relaxed_in": "r²SCAN+rVV10", "starting_structure": "a calculated one from the Alexandria database"}, "values": {"electron_mass_mₑ": 0.88, "electron_masses_by_direction_mₑ": {"along b": 0.35, "at 9° from c": 2.0, "at 9° from the normal to the bc plane": 12}, "electron_density_of_states_mass_mₑ": 2.3, "effective_density_of_conduction_states_at_300_K_per_cm3": 8.5e+19, "conduction_bottom_at": "near k = (0.17, 0, −0.05)", "distance_to_the_next_conduction_band_eV": 0.32, "hole_mass_mₑ": 0.84, "hole_masses_by_direction_mₑ": {"along b": 0.52, "at 3° from [101]": 0.77, "at 6° from [10−1]": 3.1}, "hole_density_of_states_mass_mₑ": 1.4, "effective_density_of_valence_states_at_300_K_per_cm3": 3.9e+19, "valence_top_at": "zone-boundary point k = (0, 0.5, 0)", "distance_to_the_next_valence_band_eV": 0.83}, "ground_state": {"method": "r²SCAN+rVV10", "program": "dft", "energy_above_hull_meV_per_atom": 92, "magnetic_order": "none"}, "run_times": {"this_property": ["r²SCAN+rVV10 single point with band energies, 6 runs (12 atoms, 24 k-points): from 8 s (bands at 255 k-points) to 33 s (bands at 276 k-points) on 16 vCPUs, summing to 96 s.", "r²SCAN+rVV10 single point with band energies (12 atoms, 24 k-points, bands at 2 k-points): 12 s on 4 vCPUs (Intel Xeon).", "BoltzTraP2, band interpolation and Boltzmann transport (12 atoms, 4 bands, 790 irreducible k-points): 15 s on 4 vCPUs (AMD EPYC).", "Together these used 27 vCPU-minutes."]}}